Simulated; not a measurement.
{"formula": "SrCaMg", "space_group": "P4/nmm", "property": "relaxed structure and formation energy", "method": {"name": "r²SCAN", "program": "dft", "known_error": "On alloys and other crystals with few anions or none in our tests, it missed measured formation enthalpies by 0.05 eV per atom and volumes by 1.5% on average. Its competing phases and elements may have used any of our builds. Put on one zero, their energies agreed within 0.13 meV per atom in nine of ten, but about one magnetic run in fifty ended in another state."}, "notes": ["A learned potential took the relaxation's first steps, and DFT finished it. No distortion of lower symmetry was looked for, except any that an order of spins or orbitals brings, so the crystal may be unstable against one.", "The hull is built from a list of measured and predicted phases of these elements, in the same method. Most of those were relaxed by a learned potential and then loosely by DFT, which in a few left the potential's cell as it was.", "The states at the Fermi level are averaged over about 0.1 eV.", "The formation energy is relative to fcc Sr (ferromagnetic in r²SCAN, unlike the real metal; the moments lower that metal by about 8 meV per Sr atom), fcc Ca and hcp Mg."], "values": {"formation_energy_eV_per_atom": 0.011, "energy_above_hull_meV_per_atom": 82, "cohesive_energy_eV_per_atom": 1.85, "band_gap_eV": 0.0, "states_at_fermi_level_per_eV_per_atom": 1.02, "unenhanced_sommerfeld_coefficient_mJ_per_K2_per_mol_of_atoms": 2.4, "density_g_per_cm3": 2.03, "volume_Å3_per_atom": 41.43, "magnetic_order": "none", "dimensions_of_bonding": 3, "is_polar": false, "nearest_neighbours_Å": {"Ca–Mg": 3.47, "Sr–Mg": 3.69}, "neighbours": {"Sr": "5 Mg (1 at 3.69 and 4 at 3.78 Å), 4 Ca at 4.21 Å and 4 Sr at 4.54 Å", "Ca": "4 Mg at 3.47 Å, 4 Ca at 3.65 Å and 4 Sr at 4.21 Å [cuboctahedron]", "Mg": "4 Ca at 3.47 Å and 5 Sr (1 at 3.69 and 4 at 3.78 Å)"}, "lowest_mixture_of_other_formulas": [{"formula": "CaMg2", "space_group": "P6_3/mmc", "share_of_atoms": 0.5, "formation_energy_eV_per_atom": -0.131, "structure_is_from": "the Materials Project"}, {"formula": "Sr2Ca", "space_group": "P-3m1", "share_of_atoms": 0.5, "formation_energy_eV_per_atom": -0.01, "structure_is_from": "our own calculations"}], "energy_above_that_mixture_meV_per_atom": 82}, "structure": {"origin_choice": 2, "cell": {"a": 5.159, "c": 9.34}, "sites": [["Sr", "2c", 0.25, 0.25, 0.3557], ["Ca", "2a", 0.75, 0.25, 0], ["Mg", "2c", 0.25, 0.25, 0.751]], "relaxed_in": "r²SCAN", "before_relaxation": {"source": "a calculated one from the Alexandria database", "space_group": "P4/nmm", "origin_choice": 2, "cell": {"a": 5.143, "c": 9.27}, "sites": [["Sr", "2c", 0.25, 0.25, 0.3548], ["Ca", "2a", 0.75, 0.25, 0], ["Mg", "2c", 0.25, 0.25, 0.7503]]}}, "notes_on_the_results": {"notes": ["Another structure of this formula, one from Alexandria in space group I4mm, lies 41 meV per atom below the crystal. That structure has a formation energy of −0.030 eV per atom and 39.5 Å³ per atom, and is listed with 3 atoms in its primitive cell. On its own mesh of k-points, that structure's gap is zero in r²SCAN.", "No lower state came from starting with parallel or opposed spins."]}, "run_times": {"relaxation_and_ground_state": ["The learned potential PET-MAD, first guess at the structure, which DFT may not use (6 atoms): 8 s on 4 vCPUs (AMD EPYC).", "r²SCAN single point, 8 runs: from 5 s (6 atoms, 128 k-points, light settings) to 43 s (12 atoms, 64 k-points, spin-polarised, light settings) on 4 vCPUs (Intel Xeon), summing to 3.4 min.", "r²SCAN relaxation (6 atoms, 150 k-points, 5 steps): 20 s on 4 vCPUs (Intel Xeon).", "r²SCAN relaxation (6 atoms, 384 k-points, 5 steps): 12 s on 16 vCPUs (Intel Xeon).", "r²SCAN single point with band energies (6 atoms, 192 k-points, bands at 108 k-points): 12 s on 4 vCPUs (Intel Xeon).", "Together these used 19 vCPU-minutes."]}}